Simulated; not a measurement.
{"formula": "Ag6SeSCl2", "space_group": "P1", "property": "Bader charges", "method": {"name": "r²SCAN, with Bader's analysis of the density", "program": "our DFT code", "known_error": "In our tests on over 100 crystals, our DFT code's and VASP's mean charges of an element differed by 0.01 e in the median, and by about 0.3 e at most, in perchlorates, where our DFT code's match a calculation with all the electrons."}, "notes": ["Sites are numbered by element in the order of the structure's list, and are given only where an element's atoms differ by 0.05 e or more.", "A Bader charge is not an oxidation state: in a salt it's usually smaller, and in an alloy it also counts how the atoms share the space.", "Our own script averages the atoms' charges, and gives any maximum of the density on a bond between two like atoms of a non-metal or metalloid to those atoms.", "The remaining notes are on the crystal's structure and ground state.", "r²SCAN puts Cu's and Ag's filled d levels too high, so such a compound's gap is typically 0.6 to 1.1 eV too narrow, and can close."], "values": {"mean_charges_e": {"Ag": 0.42, "Se": -0.55, "S": -0.7, "Cl": -0.62}, "charges_of_unlike_sites_e": {"Ag1": 0.39, "Ag2": 0.39, "Ag3": 0.38, "Ag4": 0.43, "Ag5": 0.45, "Ag6": 0.45}, "mean_basin_volumes_Å3": {"Ag": 20.0, "Se": 24.7, "S": 21.1, "Cl": 24.8}}, "structure": {"cell": {"a": 6.557, "b": 6.599, "c": 6.759, "alpha": 64.02, "beta": 60.9, "gamma": 60.89}, "sites": [["Ag", "1a", 0, 0, 0], ["Ag", "1a", -0.0041, 0.4703, 0.5655], ["Ag", "1a", 0.4055, 0.491, 0.0571], ["Ag", "1a", 0.5067, 0.6518, 0.5482], ["Ag", "1a", 0.5366, 0.9057, 0.876], ["Ag", "1a", 0.8885, 0.2427, 0.3445], ["Se", "1a", 0.212, 0.7883, 0.3096], ["S", "1a", 0.7095, 0.2337, 0.7813], ["Cl", "1a", 0.4797, 0.0869, 0.4593], ["Cl", "1a", 0.975, 0.5627, 0.9581]], "relaxed_in": "r²SCAN", "starting_structure": "a calculated one from the Alexandria database"}, "ground_state": {"method": "r²SCAN", "program": "our DFT code", "energy_above_hull_meV_per_atom": 20, "magnetic_order": "none"}, "run_times": {"this_property": ["Our DFT code, r²SCAN single point with Bader charges (10 atoms, 210 k-points): 11 s on 16 vCPUs (AMD EPYC)."]}}